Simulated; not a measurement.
{"formula": "Ba2HfP2N6", "space_group": "R-3m", "property": "elastic stiffness", "method": {"name": "r²SCAN, from the stresses under small strains with the atoms relaxed, at 0 K", "program": "dft", "known_error": "In our tests of r²SCAN on semiconductors and insulators without moments, the bulk modulus was typically 6% from the measured one (167 crystals), and the shear modulus 4%, mostly too high (57)."}, "notes": ["The values leave out spin–orbit coupling.", "The remaining notes are on the crystal's structure and ground state.", "The gap in r²SCAN is typically 20 to 30% too narrow, by our tests."], "caution": "Some of these results are doubtful; see the notes after them.", "values": {"bulk_modulus_GPa": null, "shear_modulus_GPa": null, "young_modulus_GPa": null, "poisson_ratio": null, "elastically_stable": null, "elastic_constants_GPa": null, "density_g_per_cm3": 6.03}, "structure": {"cell": {"a": 5.705, "c": 17.565}, "sites": [["Ba", "6c", 0, 0, 0.2169], ["Hf", "3a", 0, 0, 0], ["P", "6c", 0, 0, 0.4084], ["N", "18h", 0.1589, 0.8411, 0.5909]], "relaxed_in": "r²SCAN", "starting_structure": "a calculated one from the Alexandria database"}, "ground_state": {"method": "r²SCAN", "program": "dft", "energy_above_hull_meV_per_atom": 96, "magnetic_order": "none"}, "notes_on_the_results": {"notes": ["Two cells with opposite strains lie on average 0.04 meV per atom lower than they would if their stress were linear in the strain, so the stresses give no reliable elastic constants. That happens where the structure is a shallow saddle at 0 K, so that a small strain of either sign tips its atoms off their places.", "A linear fit to the stresses all the same gives, in GPa, C₁₁ = 266, C₁₂ = 127, C₁₃ = 49.5, C₃₃ = 131, C₄₄ = −12.8, C₁₄ = 35.8 (atoms relaxed under strains of about 1%, x along a and y in the plane of a and b). By those the crystal would be mechanically unstable, but such a fit can't show that it is. These numbers may be far off, and don't count as results."]}, "run_times": {"this_property": ["r²SCAN relaxation in a fixed cell for the elastic constants, 4 runs (11 atoms, 100 k-points): from 14 s (7 steps) to 17 s (6 steps) on 16 vCPUs (AMD EPYC), summing to 63 s.", "r²SCAN relaxation in a fixed cell for the elastic constants (11 atoms, 100 k-points, 2 steps): 12 s on 4 vCPUs (AMD EPYC).", "Together these used 18 vCPU-minutes."]}}